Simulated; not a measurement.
{"formula": "Bi14O16(SeO4)5", "space_group": "C2", "property": "Pockels effect", "method": {"name": "r²SCAN perturbation theory for χ⁽²⁾, the Raman tensors, the Born charges and the vibrations at Γ, in a clamped cell at 0 K and at low optical frequency", "program": "The DFT code, with our own scripts for combining those by Veithen, Gonze and Ghosez's formula", "known_error": "In our tests on ten bulk crystals with gaps over 1.5 eV in r²SCAN, a main entry was typically 16% from the measured one and 0.6 to 1.3 times it, but three or four times off against films of AlN and GaN, and other entries were rougher."}, "notes": ["r is in Voigt's notation, with x along a, y along b and z normal to both. Symmetry gives the entries that aren't listed, and all change sign in the inverted crystal.", "Each largest value is over all polarisations of the light and directions of the field. The field's sense, which isn't given, is the one that makes r positive, and its parts' signs follow that.", "A field E changes the refractive index n by −n³rE/2.", "The electrons' and the ions' parts are given for the six largest entries only.", "Where a cation has a lone pair, as Pb, Bi and Sn can, r²SCAN can greatly overstate the polar distortion, as it did in PbTiO₃ and Sn₂P₂S₆.", "The tests that give the known error had no compound of Bi.", "The values leave out spin–orbit coupling.", "The remaining notes are on the crystal's structure and ground state.", "With spin–orbit coupling a gap in r²SCAN is usually too narrow, so it needn't be nearer the real one than the gap without."], "caution": "The crystal's structure or ground state is in some doubt; see the notes after the results.", "values": {"largest_r_pm_per_V": 1.81, "largest_n3r_pm_per_V": 18.7, "largest_n3r_over_the_permittivity_along_the_field_pm_per_V": 0.65, "of_the_largest_r": {"light_polarised": "at θ = 31° from z and φ = 71° from x", "field": "at θ = 61° from z and φ = 70° from x", "electrons_part_pm_per_V": 0.27, "ions_part_pm_per_V": 1.54, "clamped_permittivity_along_the_field": 32.9}, "of_the_largest_n3r_over_the_permittivity": {"light_polarised": "at θ = 41° from z and φ = 78° from x", "field": "at θ = 30° from z and φ = 76° from x", "refractive_index": 2.184, "r_pm_per_V": 1.59, "electrons_part_pm_per_V": 0.27, "ions_part_pm_per_V": 1.32, "clamped_permittivity_along_the_field": 25.6}, "r_pm_per_V": {"r32": 1.61, "r43": 1.03, "r22": 0.72, "r41": 0.71, "r52": 0.48, "r61": -0.38, "r63": 0.12, "r12": -0.08}, "electrons_parts_pm_per_V": {"r32": 0.19, "r43": 0.18, "r22": 0.16, "r41": 0.1, "r52": 0.1, "r61": 0.01}, "ions_parts_pm_per_V": {"r32": 1.42, "r43": 0.85, "r22": 0.56, "r41": 0.61, "r52": 0.38, "r61": -0.39}, "refractive_indices_for_light_polarised": {"at θ = 3° from z and φ = 180° from x": 2.157, "along b": 2.218, "at θ = 87° from z and φ = 0° from x": 2.246}}, "structure": {"cell": {"a": 35.095, "b": 5.72, "c": 8.316, "beta": 101.44}, "sites": [["Bi", "4c", 0.0262, 0.0028, 0.3217], ["Bi", "4c", 0.0513, 0.499, 0.6129], ["Bi", "4c", 0.1021, 0.4945, 0.2621], ["Bi", "4c", 0.1314, 0.9895, 0.5538], ["Bi", "4c", 0.1788, 0.0031, 0.2172], ["Bi", "4c", 0.2107, 0.5707, 0.5323], ["Bi", "4c", 0.2441, 0, 0.8178], ["Se", "2a", 0, 0.4949, 0], ["Se", "4c", 0.0796, 0.0038, 0.938], ["Se", "4c", 0.1682, 0.5238, 0.893], ["O", "2b", 0, 0.2317, 0.5], ["O", "2b", 0, 0.7249, 0.5], ["O", "4c", 0.0132, 0.3366, 0.8538], ["O", "4c", 0.0356, 0.6575, 0.1016], ["O", "4c", 0.0443, 0.8658, 0.8116], ["O", "4c", 0.0669, 0.1319, 0.0991], ["O", "4c", 0.0732, 0.2731, 0.4307], ["O", "4c", 0.0778, 0.7592, 0.4444], ["O", "4c", 0.0967, 0.1939, 0.823], ["O", "4c", 0.1139, 0.8183, 0.0203], ["O", "4c", 0.1344, 0.5819, 0.7304], ["O", "4c", 0.1479, 0.2227, 0.3695], ["O", "4c", 0.1519, 0.7395, 0.3828], ["O", "4c", 0.1575, 0.4089, 0.0602], ["O", "4c", 0.1938, 0.7643, 0.9525], ["O", "4c", 0.1997, 0.9244, 0.6181], ["O", "4c", 0.1992, 0.3426, 0.8296], ["O", "4c", 0.2295, 0.7376, 0.3308], ["O", "4c", 0.232, 0.2197, 0.3066]], "relaxed_in": "r²SCAN", "starting_structure": "a guess, made by putting other elements into another crystal's structure, and relaxing or resizing it with learned potentials"}, "ground_state": {"method": "r²SCAN", "program": "dft", "energy_above_hull_meV_per_atom": 0, "magnetic_order": "none"}, "notes_on_the_results": {"notes": ["The electrons' response keeps r²SCAN's own gap, which is about 3.1 eV on its k-mesh, though a mesh can miss the band edges. The cell is clamped, as above its acoustic resonances, so the part that a piezoelectric strain adds is left out.", "An assumed error of 0.06 eV/Å² in the force constants could change the largest r by about 0.28 pm/V.", "The product n³r is largest for about the same light and field as r.", "An assumed error of 0.06 eV/Å² in the force constants could change the r in the largest n³r over the permittivity by about 0.23 pm/V.", "The remaining notes are on the crystal's structure and ground state.", "The ground state's band edges weren't searched for again with spin–orbit coupling, so its gap with that may be too wide.", "Without spin–orbit coupling, a wide gap in r²SCAN of an oxide of Bi is typically within about 10% of the measured edge of absorption."]}, "run_times": {"this_property": ["r²SCAN DFPT Raman tensors and χ⁽²⁾ with their ground state (55 atoms, 6 k-points, 48-point k-mesh for the density and further k-points of its own for the field's response): 21 min on 16 vCPUs (Intel Xeon).", "r²SCAN DFPT Γ-point phonons, permittivity and Born charges with their ground state (55 atoms, 15 k-points, further k-points of its own for the field's response): 10 min on 16 vCPUs (AMD EPYC).", "r²SCAN DFPT Γ-point phonons with their ground state (55 atoms, 60 k-points): 51 min on 16 vCPUs (AMD EPYC).", "Together these used 22 vCPU-hours."]}}